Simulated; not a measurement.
{"material": "amorphous Hf₇₅Si₂₅ oxynitride with 16% N", "nominal_atomic_percent": {"Hf": 26.3, "N": 10.39, "O": 54.55, "Si": 8.77}, "how_its_cells_were_made": "The learned potential PET-MAD-S 1.6 cooled 6 melts of about 98 atoms (starting temperature 4400 to 4500 K) at 96 to 99 K/ps, with its pressure corrected to DFT's, to 45% of their starting temperature, and then to 300 K in a few ps. VASP, in r²SCAN+rVV10 without spin, then relaxed each glass's atoms and volume at 0 K. Springs kept the hot anions from pairing. So fast a quench leaves more disorder than a real glass has, and the composition may really crystallise or unmix.", "cell": "Number 1 of 6. One cell's values scatter about the glass's.", "atoms_in_the_cell": {"Hf": 26, "N": 10, "O": 55, "Si": 9}, "structure": {"method": "A learned potential's quench, last relaxed in r²SCAN+rVV10 by our DFT code.", "cubic_cell_side_angstrom": 10.936, "positions_angstrom": {"Hf": [[1.68, 0.33, 6.01], [9.57, 2.66, 6.11], [1.59, 2.95, 3.39], [9.28, 4.41, 3.43], [8.03, 1.1, 8.76], [4.34, 2.38, 1.47], [9.86, 10.37, 10.73], [2.4, 1.07, 9.65], [1.76, 7.75, 7.12], [9.74, 10.1, 6.49], [6.12, 4.06, 7.47], [4.42, 7.71, 3.68], [4.5, 1.22, 7.1], [4.66, 0.28, 3.86], [1.13, 6.06, 4.02], [9.44, 1.19, 3.12], [3.6, 5.6, 1.39], [10.14, 8.91, 3.44], [1.55, 10.9, 1.77], [9.59, 6.58, 5.96], [4.16, 9.39, 0.96], [10.67, 2.85, 0.15], [2.16, 3.49, 6.61], [1.43, 7.77, 10.29], [9.29, 7.82, 8.88], [7.25, 4.21, 0.87]], "N": [[5.1, 8.94, 10.11], [6.58, 2.22, 0.32], [8.19, 2.42, 4.2], [2.42, 1.55, 7.6], [1.1, 10.46, 3.95], [6.11, 1.78, 8.39], [7.83, 0.2, 2.13], [3.48, 9.51, 3.05], [7.41, 10.66, 10.39], [2.65, 8.49, 8.86]], "O": [[0.78, 0.05, 10.5], [2.59, 8.15, 5.09], [2.3, 6.15, 0.05], [10.31, 8.47, 5.34], [5.94, 5.98, 7.52], [6.37, 3.75, 5.52], [2.87, 3.72, 1.94], [3.07, 6.24, 3.23], [9.94, 6.44, 3.91], [1.05, 7.98, 3.08], [5.2, 4.34, 1.23], [7.67, 7.93, 9.98], [7.68, 5.12, 2.53], [0.24, 3.5, 6.95], [4.94, 8.49, 7.4], [10.42, 10.26, 1.8], [9.11, 5.89, 8.01], [5.87, 4.13, 9.54], [9.12, 3.16, 1.58], [1.55, 2.62, 10.42], [5.84, 1.19, 5.39], [8.7, 8.23, 7.03], [4.11, 2.26, 10.3], [0.62, 6.3, 6.03], [9.1, 4.64, 5.49], [8.43, 0.89, 6.88], [2.06, 4.45, 4.78], [0.36, 7.29, 8.52], [8.2, 5.03, 10.3], [10.76, 0.96, 6.25], [5.32, 7.04, 5.25], [9.29, 10.6, 4.41], [3.05, 1.31, 2.81], [0.46, 1.75, 1.94], [5.5, 2.27, 3.25], [8.3, 8.45, 2.95], [10.47, 4.22, 9.69], [2.21, 2.12, 5.13], [4.09, 10.76, 8.52], [3.33, 6.41, 6.99], [8.4, 3.36, 8.09], [10.59, 2.67, 4.2], [9.41, 10.06, 8.67], [3.71, 10.85, 5.6], [0.4, 4.65, 2.75], [4.26, 3.34, 7.1], [6.49, 8.99, 1.23], [10.37, 8.42, 10.62], [5.29, 0.29, 1.5], [0.87, 9.65, 6.93], [9.5, 1.52, 10.18], [5.99, 9.59, 3.68], [2.16, 8.96, 0.81], [4.65, 7.35, 1.69], [3.13, 0.27, 0.5]], "Si": [[9.07, 4.6, 9.0], [2.03, 9.09, 3.87], [5.64, 2.56, 9.83], [6.71, 9.07, 10.52], [4.2, 9.13, 8.71], [6.55, 2.47, 4.56], [7.23, 9.57, 2.6], [6.82, 0.63, 0.84], [4.87, 6.95, 6.8]]}}, "density": {"method": "The volume that VASP's r²SCAN+rVV10 gave after the learned potential's quench.", "known_error": "It was 4% from the measured density (root mean square) in 45 oxide glasses and dense films.", "g_per_cm3": 7.51}, "thermal_conductivity": {"method": "Calculated by the harmonic theory of Allen and Feldman, in r²SCAN+rVV10 without spin, by our plane-wave PAW DFT code. That relaxed the cell's atoms again at its volume, to 0.003 eV/Å, and found its force constants by perturbation theory, at 500 eV and Γ. They were interpolated to 4×4×4 wavevectors, with the long-ranged forces of the Born charges. A mode's diffusivity sums its couplings to the others by the heat flux, and we gave that sum's delta function a Gaussian's standard deviation of 1.3 meV, which is four spacings of the lower half of the modes. The modes have Bose–Einstein statistics, and the structure is frozen at every temperature. Anharmonicity, the long free paths of sound waves, any electrons' heat and a film's interfaces are left out.", "known_error": "It usually reads low, and it failed its check on films. For about 55 bulk oxide glasses at room temperature, it gave a median 0.8 of the measured value, and 0.65 to 1.1 for eight in ten. About a quarter of those were measured as diffusivities, which we multiplied by our own heat capacities. For 19 oxide and nitride films the median was 0.8 too, but that range was 0.5 to 1.6, and it predicted the changes between one laboratory's films no better than assuming none. In–Zn and In–Ga–Zn oxides read 0.45 to 0.75, and no oxide of Hf or Zr could be checked. Other temperatures are nearly unchecked, and the cold values can be much lower still, as Si₃N₄'s was at 100 K.", "at_300_k_w_per_m_k": 0.656, "along_x_y_and_z_at_300_k_w_per_m_k": [0.649, 0.629, 0.689], "by_temperature_w_per_m_k": {"100 K": 0.327, "150 K": 0.444, "200 K": 0.536, "250 K": 0.605, "300 K": 0.656, "400 K": 0.722, "500 K": 0.76, "600 K": 0.783}}, "dielectric_response": {"method": "Perturbation theory in r²SCAN+rVV10 by our DFT code, on a shifted 2×2×2 mesh, with the ions' part from the harmonic modes at Γ. One soft mode can dominate that part in a cell.", "known_error": "These weren't themselves checked against measurements. In 356 oxide cells both constants were a median 2% above those of a method in VASP, whose static constant erred by about 25% against measured oxides. That one was 1.6 to 1.8 times too high for five of nine films with much La or Zr, and only 0.4 to 0.6 of the four highest measured constants, those of Nb₂O₅, SrTa₂O₆, LaLuO₃ and a bismuth borate.", "electronic_dielectric_constant": 3.98, "static_dielectric_constant": 15.7, "mean_born_charges_e": {"Hf": 4.72, "N": -2.7, "O": -2.29, "Si": 3.35}}, "run_times": ["r²SCAN+rVV10 relaxation, perturbation theory with a field and Allen–Feldman sums in our DFT code (100 atoms): 834 s on 16 vCPUs (AMD EPYC)."]}